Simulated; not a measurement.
{"conductor": "NiSi (MnP type)", "space_group": "Pnma (62)", "shape": "a free-standing wire along [001]", "atoms_in_the_bare_cut's_repeat": "Ni6Si6", "nominal_diameter_nm_at_r²SCAN's_lattice": 0.57, "series": ["The wires of NiSi (MnP type) along [001]"], "about": "The ballistic conductance counts the channels that are open along the current, with the atoms at rest. It's the most that this perfect periodic structure could pass, with ideal contacts, and isn't a resistivity: a real line conducts far less once it's longer than a mean free path, and roughness can scatter its surface's states most.", "method": "Plane-wave PAW DFT in VASP, in r²SCAN, PBEsol and RPBE, at 450 eV, with the datasets Si and Ni, about 11 Å of vacuum and no dipole correction. The structure is r²SCAN's, and in PBEsol and RPBE it's scaled evenly to that method's own bulk volume, without being relaxed again. The self-consistent run, which gives the work function, has a Gaussian smearing of 0.06 eV, and k-points that span 60 Å or more. In its fixed potential we took the bands and their slopes at 48 k-points in r²SCAN, on a mesh that is 4 times as fine near the Fermi level. Our own script then continued each level linearly across its cell of that mesh, found the chemical potential at 300 K, and averaged the number of open channels over the electrons' energies. The bulk's values are calculated likewise, along the same direction. The nominal diameter and cross-section are those of a cylinder that holds the conductor's atoms at the bulk's mean volume for an atom. The excess energy is at 0 K, over as much of the bulk crystal as its atoms make. 1 fΩ m² is 10⁻¹⁵ Ω m², and one quantum is 77.5 µS.", "structure_found_by": "Of the round cuts of about this diameter through the crystal, we took the one that breaks the fewest bonds for its girth and keeps near the formula, by a count of bonds and not by DFT. It keeps r²SCAN's bulk lattice along its axis, in the shortest repeat. PBEsol relaxed all its atoms, both as cut and from a shaken start with no symmetry. The shaken one ended no lower, to within 5 meV, so r²SCAN then relaxed the other. Longer repeats and other packings weren't searched, so it needn't be the lowest form, and a real wire might reconstruct or break up. r²SCAN's relaxation has 0.1 eV of smearing, and k-points that span 40 Å or more. With those it also tried a start with parallel moments and one with mixed signs. The cell is 0.009 eV lower with moments, so it was relaxed again with them, and the other methods start from those. Each method's final run also started from larger moments, whose state is taken, with no further relaxation, if it's over 3 meV lower. r²SCAN was also searched again with its final run's settings, from parallel and mixed moments, and the lowest settled state is taken if it's over 3 meV lower, in that method alone and with no further relaxation. Another magnetic order may be lower still.", "tests": "Our sums gave free electrons' exact conductance within 1% in one, two and three dimensions, but they can miscount at a node or a small gap, usually upwards, unless the mesh there is very fine. Several metals' bulk conductances are within about 1% of those that a second code, our DFT code, gave by another method, and CoSi's and CuAl2's within 3%. A finer mesh moved most tested bulks' by at most about 1%. In six wires, of Cu, Ru, Mo, NiAl, CoSi and NbAs, a cutoff of 600 eV, 5 Å more vacuum or denser k-points in the self-consistent run moved r²SCAN's conductance by at most 1.3%, its excess energy by 0.2% and its work function by 0.09 eV (2%). Two other settings matter more. ", "lab_check": "The conductance hasn't been checked against measurements. The work functions missed our check, on 24 clean faces of ten elements, in films of 1.5 nm or more, against Derry, Kern and Worth's recommended values (as arXiv:1902.07811 quotes them). On average r²SCAN's were 0.28 eV (5.9%) off, PBEsol's 0.20 eV (4.2%) and RPBE's 0.41 eV (8.7%), mostly too low, where our mark was 5%. Their changes between faces were 38 to 43% off, against a mark of 35%, though about 89% had the right sign.", "doubts": ["Some of these results are doubtful; see the notes after them."], "results": {"r²SCAN": {"ballistic_conductance_along": {"[001]": {"in_quanta_of_2e2_over_h": 1.13, "per_area_of_the_cross_section_per_fOhm_m2": 0.343, "the_bulk's_per_fOhm_m2": 0.502, "over_the_bulk's": 0.682, "quanta_with_the_chemical_potential_shifted_by_eV": {"-0.2": 1.49, "-0.1": 1.44, "+0.1": 0.965, "+0.2": 0.772}, "percent_in_the_up_spin": 55, "conductivity_over_the_bulk's_if_all_states_had_one_lifetime": 0.285}}, "density_of_states_at_the_chemical_potential_per_eV_and_atom_of_the_conductor": 0.567, "the_bulk's_density_of_states": 0.248, "work_function_eV": 4.49, "excess_energy_eV_per_atom": 1.138, "excess_energy_per_nominal_surface_J_m2": 2.19, "moments_in_the_atoms'_spheres_muB": {"least": 0.0, "most": 0.11, "sum": 0.58}}, "PBEsol": {"lengths_scaled_by": 0.9976, "ballistic_conductance_along": {"[001]": {"in_quanta_of_2e2_over_h": 1.8, "per_area_of_the_cross_section_per_fOhm_m2": 0.546, "the_bulk's_per_fOhm_m2": 0.511, "over_the_bulk's": 1.07, "quanta_with_the_chemical_potential_shifted_by_eV": {"-0.2": 1.54, "-0.1": 1.14, "+0.1": 1.0, "+0.2": 0.16}, "conductivity_over_the_bulk's_if_all_states_had_one_lifetime": 0.327}}, "density_of_states_at_the_chemical_potential_per_eV_and_atom_of_the_conductor": 1.04, "the_bulk's_density_of_states": 0.258, "work_function_eV": 4.46, "excess_energy_eV_per_atom": 1.209, "excess_energy_per_nominal_surface_J_m2": 2.34, "moments_in_the_atoms'_spheres_muB": "none"}, "RPBE": {"lengths_scaled_by": 1.0158, "ballistic_conductance_along": {"[001]": {"in_quanta_of_2e2_over_h": 1.46, "per_area_of_the_cross_section_per_fOhm_m2": 0.429, "the_bulk's_per_fOhm_m2": 0.49, "over_the_bulk's": 0.876, "quanta_with_the_chemical_potential_shifted_by_eV": {"-0.2": 1.54, "-0.1": 1.19, "+0.1": 0.907, "+0.2": 0.21}, "percent_in_the_up_spin": 58, "conductivity_over_the_bulk's_if_all_states_had_one_lifetime": 0.274}}, "density_of_states_at_the_chemical_potential_per_eV_and_atom_of_the_conductor": 0.99, "the_bulk's_density_of_states": 0.276, "work_function_eV": 4.34, "excess_energy_eV_per_atom": 0.933, "excess_energy_per_nominal_surface_J_m2": 1.74, "moments_in_the_atoms'_spheres_muB": {"least": 0.0, "most": 0.07, "sum": 0.41}}}, "agreement_on_the_conductance_per_area": {"[001]": {"range_across_methods_as_percent_of_their_mean": 46, "it_is": "above the bulk's in some methods, and below it in others"}}, "inside_the_wire": {"about": "In r²SCAN. The shares of the conductance along [001] weigh each state by its projections on the atoms' spheres, which favour d orbitals.", "a_bond_joins_atoms_of_the_ideal_cut_within_A": 2.72, "percent_of_the_bulk's_bonds_lost": 41, "mean_change_in_a_bond's_length_percent": -3.4, "widest_distance_across_between_nuclei_A": 4.8, "percent_of_atoms_that_lost_a_bond": 100, "percent_of_the_conductance_on_those": 100}, "structure_in_r²SCAN": {"repeat_A": [[5.5713, 0.0, 0.0]], "currents'_directions": {"[001]": [1.0, 0.0, 0.0]}, "atoms_A": [["Si", 0.451, 3.936, 7.386], ["Ni", 3.808, 4.18, 8.119], ["Si", 3.153, 5.616, 6.376], ["Ni", 1.647, 5.794, 8.029], ["Ni", 4.509, 3.981, 5.706], ["Si", 3.243, 2.341, 6.482], ["Ni", 0.993, 5.274, 5.646], ["Ni", 1.85, 2.363, 8.148], ["Si", 5.439, 5.107, 9.395], ["Ni", 1.081, 2.571, 5.749], ["Si", 1.99, 4.098, 9.47], ["Si", 2.479, 3.937, 4.711]], "their_moments_muB": [0.0, 0.07, 0.01, 0.13, 0.08, 0.02, 0.11, 0.04, 0.04, 0.1, 0.02, 0.03]}, "notes_on_the_results": {"doubts": ["An atom moved by 0.7 Å from the ideal cut, so this has partly rebuilt itself, and may no longer have the named faces or the crystal's packing.", "It has moments in r²SCAN, unlike the bulk in these runs. r²SCAN tends to overestimate a metal's moments, so they may be too large or spurious.", "The methods differ by over half on the largest moment, which is part of their spread.", "Its moments gain only 9 meV, on few k-points, and weren't checked on denser ones, which removed some such gains in other wires."]}, "run_times": ["r²SCAN relaxation of a bulk crystal, in VASP, 2 runs (8 atoms): 88 to 351 s each on 16 vCPUs (AMD EPYC).", "r²SCAN bands of a bulk crystal, in VASP (8 atoms): 718 s on 32 vCPUs (AMD EPYC).", "PBEsol relaxation of a bulk crystal, in VASP, which ended unfinished (8 atoms): 273 s on 16 vCPUs (AMD EPYC).", "PBEsol relaxation of a bulk crystal, in VASP (8 atoms): 122 s on 16 vCPUs (AMD EPYC).", "PBEsol bands of a bulk crystal, in VASP (8 atoms): 364 s on 32 vCPUs (AMD EPYC).", "RPBE relaxation of a bulk crystal, in VASP, which ended unfinished (8 atoms): 314 s on 16 vCPUs (AMD EPYC).", "RPBE relaxation of a bulk crystal, in VASP (8 atoms): 87 s on 16 vCPUs (AMD EPYC).", "RPBE bands of a bulk crystal, in VASP (8 atoms): 421 s on 32 vCPUs (AMD EPYC).", "PBEsol relaxation of a wire, in VASP, 2 runs (12 atoms): 219 to 272 s each on 32 vCPUs (AMD EPYC).", "r²SCAN relaxation of a wire, in VASP, 2 runs (12 atoms): 207 to 246 s each on 32 vCPUs (AMD EPYC).", "r²SCAN single point of a wire, in VASP, 5 runs (12 atoms): 149 to 498 s each on 32 vCPUs (AMD EPYC).", "r²SCAN bands of a wire, in VASP (12 atoms): 809 s on 32 vCPUs (Intel Xeon).", "r²SCAN single point of a bulk crystal, in VASP (8 atoms): 323 s on 16 vCPUs (AMD EPYC).", "PBEsol bands of a wire, in VASP (12 atoms): 304 s on 32 vCPUs (AMD EPYC).", "PBEsol single point of a wire, in VASP (12 atoms): 107 s on 32 vCPUs (AMD EPYC).", "PBEsol single point of a bulk crystal, in VASP (8 atoms): 138 s on 16 vCPUs (AMD EPYC).", "RPBE bands of a wire, in VASP (12 atoms): 418 s on 32 vCPUs (Intel Xeon).", "RPBE single point of a wire, in VASP (12 atoms): 77 s on 32 vCPUs (Intel Xeon).", "RPBE single point of a bulk crystal, in VASP (8 atoms): 141 s on 16 vCPUs (AMD EPYC)."]}